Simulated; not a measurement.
{"formula": "PtBi2", "space_group": "Pbca", "property": "surface energy and work function", "of": {"face": "(0 1 0)", "termination": "Bi, with Pt at 0.87 Å beneath it as cut"}, "method": {"name": "r²SCAN+rVV10 on a slab", "program": "dft", "known_error": "In our r²SCAN tests, work functions were 0.2 eV too low on average and up to 0.7 (37 faces of 16 crystals), and five elements' mean surface energies within 21% of measurement; compounds' are untested."}, "notes": ["The surface stress is rough: in our test on one face of a metal, it went from 0.8 to 1.9 N/m with the mesh and the thickness.", "The cut breaks 8.8 Pt–Bi (2.78 Å) bonds per nm², for the two new faces together.", "The slab is bare and stoichiometric. A learned potential (PET-OMat) chose its cut and starting positions, from which r²SCAN+rVV10 relaxed it. A reconstruction may have been missed, and no other thickness was tried.", "The values leave out spin–orbit coupling."], "values": {"surface_energy_J_per_m2": 0.88, "work_function_eV": 4.54, "tensile_surface_stress_averaged_over_directions_N_per_m": 0.0, "outer_atoms_move_out_from_slab_middle_A": {"Bi": -0.19}}, "structure": {"cell": {"a": 6.764, "b": 6.84, "c": 13.428}, "sites": [["Pt", "8c", 0.0028, 0.1651, 0.1295], ["Bi", "8c", 0.1271, 0.5372, 0.1851], ["Bi", "8c", 0.1397, 0.1946, 0.9351]], "relaxed_in": "r²SCAN+rVV10", "starting_structure": "a calculated one from the Materials Project", "slab": {"atoms": 48, "thickness_A": 13.7, "surface_cell": {"a": 6.76, "b": 13.43, "gamma": 90.0}}}, "ground_state": {"method": "r²SCAN+rVV10", "program": "dft", "energy_above_hull_meV_per_atom": 0, "magnetic_order": "none"}, "run_times": {"this_property": ["The learned potential PET-OMat, first guess at the structure, which DFT may not use (24 atoms): 8 s on 4 vCPUs (Intel Xeon).", "The learned potential PET-OMat, screening and relaxations of candidate slabs, 3 runs (at most 112 atoms): from 71 s (1 face) to 6.1 min (14 faces) on 16 vCPUs, summing to 9.0 min.", "r²SCAN+rVV10 relaxation in a fixed cell, 4 runs (cell with vacuum): from 71 s (24 atoms, 36 k-points, 7 steps) to 2.6 min (48 atoms, 18 k-points, 7 steps) on 16 vCPUs (Intel Xeon), summing to 7.0 min.", "r²SCAN+rVV10 single point, 7 runs: from 37 s (24 atoms, 64 k-points, cell with vacuum) to 2.2 min (48 atoms, 40 k-points, cell with vacuum) on 16 vCPUs (Intel Xeon), summing to 9.4 min.", "Together these used 6.8 vCPU-hours.", "These runs were for 4 cuts of its faces together."]}}